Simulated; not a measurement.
{"formula": "YBO2Se", "space_group": "Cmc2_1", "property": "point defect", "of": {"defect": "Cr on Y's site"}, "method": {"name": "HSE06 supercell at one k-point, with the atoms held where r²SCAN left them after a search in PBEsol, and corrected for its size", "program": "VASP 6.6.1, with our DFT code for the band gap and the permittivities, and pydefect 0.10.1 for the correction", "known_error": "Twelve levels of V to Ni in five semiconductors, none an oxide or halide, lay 0.2 eV too near the valence band on average and up to 0.75."}, "notes": ["Charges from +4 to −3 were calculated, in a supercell of 50 atoms whose images lie 9.7 Å apart. There, at one mean-value k-point, away from Γ, VASP relaxed 50 defect structures with PBEsol, and then, with r²SCAN, the best at each charge that the defect held. A relaxation stops, often at its first step in the second functional, once it is predicted to gain under 4 meV more in the first or 8 meV in the second, and that gain is counted. One that runs out of steps may have up to 50 meV left. The size correction (after Kumagai and Oba) uses a static permittivity of 6.2 to 11.4 by axis.", "Only the nearest neighbours are listed, so longer bonds may be left out.", "The remaining notes are on the crystal's structure and ground state.", "The gap in r²SCAN is typically 20 to 30% too narrow, by our tests."], "caution": "Some of these results are doubtful; see the notes after them.", "structure": {"cell": {"a": 5.635, "b": 16.49, "c": 4.18}, "sites": [["Y", "4a", 0, 0.1805, 0], ["B", "4a", 0, 0.0403, 0.4118], ["O", "4a", 0, 0.0315, 0.0808], ["O", "4a", 0, 0.116, 0.5155], ["Se", "4a", 0, 0.31, 0.5076]], "relaxed_in": "r²SCAN", "starting_structure": "a calculated one from the Open Quantum Materials Database"}, "values": {"host_band_gap_eV": 3.28, "stable_charges": [2, 0, -1], "transition_levels": [{"charges": "+2/0", "above_valence_band_eV": 0.01, "below_conduction_band_eV": 3.28}, {"charges": "0/-1", "above_valence_band_eV": 1.41, "below_conduction_band_eV": 1.87}]}, "ground_state": {"method": "r²SCAN", "program": "our DFT code", "energy_above_hull_meV_per_atom": 0, "magnetic_order": "none"}, "notes_on_the_results": {"notes": ["VASP then ran HSE06 on six of the defect's structures and on the perfect cell, with the atoms held. Those are the states that were stable in r²SCAN or might become so, with any other spin that lay lowest in PBEsol but that neither of the two could hold, and the hybrid hasn't tested any other charge. The valence-band top is the perfect cell's highest level, moved by r²SCAN's step from its k-point to the true top, and the gap of 3.3 eV is HSE06's by our DFT code.", "As the Fermi level rises through the gap, the defect's charge goes from +2 to 0, then −1. (+2/0) lies 0.01 eV above the valence-band top and 3.28 eV below the conduction-band bottom. It takes more than one electron at once (negative U), and there the charge +1 lies 0.14 eV higher. (0/−1) lies 1.41 eV above the valence-band top and 1.87 eV below the conduction-band bottom.", "Counting from the valence-band top, the study from r²SCAN's energies, in the same gap, has (0/−1) at 1.72 eV; (−1/−2) at 3.21 eV.", "At a charge of +2, with three unpaired electrons and 93% of the atoms' spin on one Cr, it has 2 O at 1.91 to 2.67 Å and 4 Se at 2.46 to 2.72 Å, where Y had 3 O at 2.29 to 2.48 Å and 4 Se at 2.82 to 3.01 Å (of which 1 O is now 3.13 Å away), and lies 0.6 Å off the site, and one Se atom has moved 1.0 Å towards the defect's site, and two Se have formed a bond of 2.41 Å. At a charge of 0, with three unpaired electrons and 90% of the atoms' spin on one Cr, it has 1 O at 2.13 Å and 4 Se at 2.55 to 2.69 Å, where Y had 3 O at 2.29 to 2.48 Å and 4 Se at 2.82 to 3.01 Å (of which 2 O are now 2.72 Å away), and lies 0.3 Å off the site. At a charge of −1, with four unpaired electrons and 97% of the atoms' spin on one Cr, it has 2 O at 2.11 to 2.77 Å and 4 Se at 2.75 to 2.80 Å, where Y had 3 O at 2.29 to 2.48 Å and 4 Se at 2.82 to 3.01 Å (of which 1 O is now 2.88 Å away), and lies 0.3 Å off the site.", "In HSE06 some of the charge is in a band at a charge of −3, so that state is left out.", "Where Cr has a partly filled d or f shell, its levels are less sure, since its structures and spins come from semilocal functionals, and a hybrid too can misplace such a shell. That near the valence-band top, and at so high a charge, (+2/0) may not lie in the gap at all, given the error of the correction for the cell's size.", "HSE06 often makes so wide a gap too narrow, by a few tenths of an eV or, in the widest, by over 2 eV, so levels may lie further from one edge or both than is given, and one just inside the true gap may be missed."]}, "run_times": {"this_property": ["Our DFT code, r²SCAN single point (10 atoms, 48 k-points): 8 s on 4 vCPUs (AMD EPYC).", "Our DFT code, HSE06 single point with band energies (10 atoms, 48 k-points, bands at 2 k-points): 8.1 min on 16 vCPUs (AMD EPYC).", "Our DFT code, r²SCAN single point with band energies (10 atoms, 105 k-points, bands at 4 k-points): 11 s on 4 vCPUs (AMD EPYC).", "Our DFT code, r²SCAN DFPT Γ-point phonons, permittivity and Born charges with their ground state (10 atoms, 48 k-points, further k-points of its own for the field's response): 30 s on 16 vCPUs (AMD EPYC).", "pydefect, finite-size charge corrections, 62 runs: 2 to 4 s each on 4 vCPUs, summing to 2.4 min.", "Its runs, timed or not, include those on the perfect crystal, and the semilocal search for the defect's structures."]}}